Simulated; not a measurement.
{"formula": "LaPdSb", "space_group": "P6_3mc", "property": "Bader charges", "method": {"name": "r²SCAN+rVV10, with Bader's analysis of the density", "program": "our DFT code", "known_error": "In our tests on over 100 crystals, our DFT code's and VASP's mean charges of an element differed by 0.01 e in the median, and by about 0.3 e at most, in perchlorates, where our DFT code's match a calculation with all the electrons."}, "notes": ["A Bader charge is not an oxidation state: in a salt it's usually smaller, and in an alloy it also counts how the atoms share the space.", "Our own script averages the atoms' charges, and gives any maximum of the density on a bond between two like atoms of a non-metal or metalloid to those atoms.", "Electrons between the atoms, as in an electride, count as an atom's unless the density has a maximum there.", "The values leave out spin–orbit coupling."], "values": {"mean_charges_e": {"La": 1.61, "Pd": -0.83, "Sb": -0.78}, "mean_basin_volumes_Å3": {"La": 22.4, "Pd": 23.5, "Sb": 29.5}}, "structure": {"cell": {"a": 4.611, "c": 8.185}, "sites": [["La", "2a", 0, 0, 0], ["Pd", "2b", "1/3", "2/3", 0.2287], ["Sb", "2b", "1/3", "2/3", 0.7588]], "relaxed_in": "r²SCAN+rVV10", "starting_structure": "a calculated one from the Alexandria database"}, "ground_state": {"method": "r²SCAN+rVV10", "program": "our DFT code", "energy_above_hull_meV_per_atom": 0, "magnetic_order": "none"}, "run_times": {"this_property": ["Our DFT code, r²SCAN+rVV10 single point with Bader charges (6 atoms, 726 k-points): 24 s on 4 vCPUs (AMD EPYC)."]}}